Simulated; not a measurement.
{"formula": "Cr3Ga", "space_group": "Fm-3m", "property": "orbital make-up of the electronic states", "method": {"name": "r²SCAN, with Löwdin's projections of the states", "program": "our DFT code", "known_error": "In our tests on 61 crystals, our DFT code and VASP agreed within 0.05 eV on a centre and 1 point on a share nine times in ten, but another choice of orbitals often changes a share by 10 to 60% of itself, and typically moves a centre by 0.1 eV, or by 0.3 for an early metal's d and 0.7 for a metal's p."}, "notes": ["Our DFT code projects the states on free atoms' orbitals, made orthogonal by Löwdin's method, and our own script averages over energy, so counts and shares are approximate.", "A shell's centre is the mean energy of the middle 80% of its filled states, over all its element's atoms, and its marks are the means around their 10% and 90% points. Its count includes its share of the bonds, so a formally empty shell has one too.", "Energies are from the Fermi level, and states are counted down to −17 eV. A shell may have gaps between its marks, so its centre is a mean and needn't be a level. Weight in a distant band can pull a mark far out, and the centre too.", "Densities of states are of both spins, and are converged to about 5%, except beside narrow peaks and in dips. Those at the Fermi level are averaged over about 0.1 eV, so beside a steep edge they take in its tail.", "The rest of the states lies in shells that aren't named, such as most elements' outer s, or in no orbital, as between the atoms. Most metals' empty p shells aren't projected on, so their neighbours' counts and shares take in part of that weight.", "The remaining notes are on the crystal's structure and ground state.", "r²SCAN puts the magnetic metals Cr, Fe and Co too low in energy beside many of their compounds, so one that has been made can seem unstable, most of all where that element is among its competing phases.", "r²SCAN can give a metal moments that are too large, or that the real one lacks, and can choose the wrong order.", "r²SCAN's large moments on Cr made several metals' volumes over 5% too large in our tests."], "values": {"filled_shells": {"Cr 3d": {"electrons_per_atom": 5.0, "centre_eV": -2.34, "lower_mark_eV": -4.1, "upper_mark_eV": -1.1}, "Ga 4s": {"electrons_per_atom": 1.2, "centre_eV": -7.44, "lower_mark_eV": -9.0, "upper_mark_eV": -2.6}, "Ga 4p": {"electrons_per_atom": 2.6, "centre_eV": -3.45, "lower_mark_eV": -5.6, "upper_mark_eV": -1.2}}, "states_at_the_fermi_level_per_eV_per_atom": 0.16, "mean_states_per_eV_per_atom_in_ranges_from_the_fermi_level": {"−1.5 to 0 eV": 0.59, "−0.3 to 0 eV": 0.25, "0 to 0.3 eV": 0.17, "0 to 1.5 eV": 0.9}, "shares_at_the_fermi_level_percent": {"Cr 3d": 78, "Ga 4p": 8, "Ga 4s": 5, "the rest": 9}, "states_at_the_fermi_level_per_eV_per_atom_of_its_element": {"Cr 3d": 0.16, "Ga 4s": 0.03, "Ga 4p": 0.049}}, "structure": {"cell": {"a": 6.009}, "sites": [["Cr", "4a", 0, 0, 0], ["Cr", "8c", 0.25, 0.25, 0.25], ["Ga", "4b", 0.5, 0.5, 0.5]], "relaxed_in": "r²SCAN", "starting_structure": "a calculated one from the Alexandria database"}, "ground_state": {"method": "r²SCAN", "program": "our DFT code", "energy_above_hull_meV_per_atom": 21, "magnetic_order": "ferrimagnetic"}, "notes_on_the_results": {"notes": ["Within 1.5 eV of the Fermi level the density of states, per eV and atom and averaged over about 0.1 eV, is highest (1.57) at the lower end of that range. Within 1.5 eV of the Fermi level it is lowest (0.12) at +0.10 eV."]}, "run_times": {"this_property": ["Our DFT code, r²SCAN single point with density of states (4 atoms, 10×10×10 k-mesh, 19×19×19 k-mesh for the density of states, spin-polarised): 21 s on 4 vCPUs (AMD EPYC)."]}}